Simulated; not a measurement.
{"formula": "CeRu2Ge2", "space_group": "I4/mmm", "property": "phonon-limited electrical resistivity", "method": {"name": "An attempt at harmonic phonons and their coupling to each spin's electrons by linear response in PBEsol, without spin–orbit coupling, and then at the Boltzmann equation with the spins held as they came out, whose result our own script scales to the converged plasma energies", "program": "dft"}, "notes": ["Magnons and disorder of the spins are left out. They add to the resistivity and mix the two spins' currents, the more so the nearer the ordering temperature is, which isn't calculated here. PBEsol treats the f electrons of Ce as ordinary band electrons, which is wrong where they are nearly localised. Spin–orbit coupling, which mixes the spins, is left out too, and may matter with Ce.", "These numbers are for spins that are held in order, which can itself make directions differ. If the real crystal orders only below 300 K, or not at all, then at 300 K its current isn't polarised, and any disordered moments may scatter more than the phonons do.", "It's in PBEsol since we don't run r²SCAN's linear response on magnets.", "The remaining notes are on the crystal's structure and ground state.", "r²SCAN leaves the 4f electron of trivalent Ce at the Fermi level, which can make an insulator a metal. A partly filled 4f shell has several states in r²SCAN, and a calculation can end in one that is up to 0.1 eV per atom above the lowest.", "r²SCAN can give a metal moments that are too large, or that the real one lacks, and can choose the wrong order."], "caution": "Some of these results are doubtful; see the notes after them.", "values": {"resistivity_300K_microohm_cm": null}, "structure": {"cell": {"a": 4.283, "c": 9.952}, "sites": [["Ce", "2a", 0, 0, 0], ["Ru", "4d", 0, 0.5, 0.25], ["Ge", "4e", 0, 0, 0.3662]], "relaxed_in": "r²SCAN", "starting_structure": "a calculated one from the Materials Project"}, "ground_state": {"method": "r²SCAN", "program": "dft", "energy_above_hull_meV_per_atom": 0, "magnetic_order": "ferromagnetic"}, "notes_on_the_results": {"notes": ["No value is given. PBEsol loses or turns 43% of its moments, so the response would be of another state than the ground state's. Either state may be the real one.", "Its moments change by 100% with the smearing and k-points of the linear response, so they are too fragile for it. The run's numbers follow all the same. They may be far off.", "The DFT code relaxed the crystal again in PBEsol, starting from the ground state's magnetic order, where its volume is 3.4% smaller. The moments within its atoms' spheres are 44% below the ground state's, and its net moment is 0.57 μB per formula unit, against the ground state's 0.97. Linear response gave its harmonic phonons and their coupling to each spin's electrons, on a mesh that stands for a supercell 12 Å wide.", "With the spins held as they came out, the Boltzmann equation gives a perfect crystal 45.9 μΩ cm from phonons at 300 K, as the inverse of its mean conductivity. It is 71.2 in the plane of a and b, and 26.8 along c. The mean free path, weighted by the current, is 4.31 nm.", "Carriers, in PBEsol: those of each spin have a plasma energy of 1.58 eV and 0.64 states per eV per atom, with λ = 0.21 and λ_tr = 0.23. λ_tr counts each collision by how much it turns the current.", "The two spins conduct alike along every direction, so the current isn't polarised.", "By Drude's formula, the resistivity is scaled from the plasma energies on the Fermi surface's mesh to the converged ones. On half as many points along each axis of that mesh, it differs by up to 13%. For a spin that carries much of the current, the density of states on the mesh for the Fermi surface is 3% below the converged one, so λ is probably about as much too low. The phonons' own mesh wasn't refined. At q = (0.5, 0, 0.5) in the reciprocal axes of the cell that is given, where a distortion would double the primitive cell, the phonons are merely interpolated, so an instability there could be missed."], "on_the_method": {"known_error": "It leaves out magnons and disorder of the spins, and in our tests it gave 0.24 to 0.79 times the measured resistivities of seven magnets that are ordered at 300 K, and Fe's current a polarisation of 21%, against 77% measured in a film (arXiv:2412.20531), but no crystal in those tests has f electrons among its bands. Those runs had passed the checks that this one failed."}}, "run_times": {"this_property": ["PBEsol single point, 2 runs (5 atoms, spin-polarised): 5 s (128 k-points) and 12 s (972 k-points) on 4 vCPUs (Intel Xeon).", "PBEsol relaxation (5 atoms, 400 k-points, spin-polarised, 6 steps): 19 s on 4 vCPUs (Intel Xeon).", "PBEsol DFPT electron–phonon coupling with its ground state and Boltzmann resistivity (5 atoms, 432 k-points, 16-point q-mesh, 8,192-point fine k- and q-mesh, spin-polarised): 22 min on 60 vCPUs (Intel Xeon).", "Together these used 22 vCPU-hours."]}}